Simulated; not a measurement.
{"formula": "C8H10MnN12", "space_group": "P-1", "property": "band gap and magnetic moments under pressure", "method": {"name": "r²SCAN+rVV10, from cells of slightly less and more volume with the shape and atoms relaxed, at 0 K", "program": "dft", "known_error": "In our tests of r²SCAN on nine mostly stiff crystals without moments, the gap's dE/d ln V was on average 1.0 eV from the measured one and its dE/dP 7 meV per GPa, though a soft crystal's error per GPa can be many times that, and those tests say nothing of a magnet's slopes."}, "notes": ["Its molecules, chains or layers are only weakly bound to one another, so the modulus, and any slope per GPa, is rough.", "The remaining notes are on the crystal's structure and ground state.", "r²SCAN makes azides too stable beside N₂. So an azide can seem stable though the real one would release energy by giving off N₂.", "Without a U, the gap in r²SCAN+rVV10 of a compound with moments on an open d shell can be several times too narrow.", "r²SCAN+rVV10 can choose the wrong magnetic order, or give one to a crystal that really has none."], "caution": "Some of these results are doubtful; see the notes after them.", "structure": {"cell": {"a": 3.43, "b": 7.633, "c": 12.36, "alpha": 102.11, "beta": 97.06, "gamma": 97.99}, "sites": [["Mn", "1a", 0, 0, 0], ["C", "2i", 0.0245, 0.2989, 0.2138], ["C", "2i", 0.0487, 0.3871, 0.3281], ["C", "2i", 0.1853, 0.0431, 0.265], ["C", "2i", 0.2115, 0.1305, 0.376], ["N", "2i", 0.02, 0.4411, 0.6434], ["N", "2i", 0.0908, 0.1308, 0.1838], ["N", "2i", 0.1444, 0.3001, 0.4088], ["N", "2i", 0.4597, 0.8297, 0.0286], ["N", "2i", 0.4654, 0.3858, 0.8628], ["N", "2i", 0.4952, 0.7194, 0.0837], ["H", "2i", 0.0549, 0.6317, 0.8515], ["H", "2i", 0.07, 0.3938, 0.5632], ["H", "2i", 0.1601, 0.3931, 0.7053], ["H", "2i", 0.2396, 0.9051, 0.2404], ["H", "2i", 0.2883, 0.061, 0.4419]], "relaxed_in": "r²SCAN+rVV10", "starting_structure": "a measured one from the Crystallography Open Database"}, "values": {"gap_slope_with_pressure_meV_per_GPa": 22.8, "gap_slope_with_log_volume_eV": -0.32, "least_direct_gap_slope_with_log_volume_eV": 0.58, "log_moment_slope_with_log_volume": -0.01, "hydrostatic_bulk_modulus_GPa": 14.3}, "ground_state": {"method": "r²SCAN+rVV10", "program": "dft", "energy_above_hull_meV_per_atom": 242, "band_gap_eV": 1.29, "magnetic_order": "ferromagnetic", "kind_of_order_is_decided_in_this_method": false}, "notes_on_the_results": {"notes": ["With 2% less and more volume (steps of 0.02 in ln V), and the shape and atoms relaxed, in the same magnetic order, the pressure changes by +0.30 and −0.27 GPa, which is a bulk modulus of 14.3 GPa. Each 1% of volume changes a by 0.25%, b by 0.60% and c by 0.04%, and the angles too.", "The r²SCAN+rVV10 gap changes by +9 meV when squeezed and by −4 meV when stretched, so dE/d ln V is −0.32 eV and dE/dP is 22.8 meV per GPa. The two sides differ, so that slope is rough.", "The least direct gap changes by −9 meV when squeezed and by +14 meV when stretched, so its dE/d ln V is 0.58 eV and its dE/dP is −40.5 meV per GPa.", "The integral of the spin density's size, which is 0.16 μB per atom, changes by +0.01% when squeezed and by −0.01% when stretched, so d ln m/d ln V is −0.01. The net moment doesn't change.", "A slope of under 1 eV in the volume is within the method's error, so even its sign is unsure.", "The remaining notes are on the crystal's structure and ground state.", "The magnetic order is undecided, since the lowest states are too close to rank with confidence."]}, "run_times": {"this_property": ["r²SCAN+rVV10 relaxation in a fixed cell, 11 runs (31 atoms, 144 k-points, spin-polarised): from 28 s (1 step) to 90 s (6 steps) on 16 vCPUs (AMD EPYC), summing to 12 min.", "r²SCAN+rVV10 single point with band energies, 3 runs (31 atoms, 144 k-points, spin-polarised): from 24 s (bands at 39 k-points) to 31 s (bands at 54 k-points) on 16 vCPUs (AMD EPYC), summing to 85 s.", "Together these used 3.7 vCPU-hours."]}}